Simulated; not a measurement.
{"formula": "RbAgYF5", "space_group": "C2/c", "property": "band gap", "method": {"name": "HSE06, without phonons or spin–orbit coupling, but for the values that name the coupling", "program": "dft"}, "notes": ["Coordinates of k are in the reciprocal axes of the conventional cell."], "structure": {"cell": {"a": 6.988, "b": 10.826, "c": 8.152, "beta": 102.66}, "sites": [["Rb", "4e", 0, 0.3419, 0.25], ["Ag", "4e", 0, 0.6624, 0.25], ["Y", "4a", 0, 0, 0], ["F", "4e", 0, 0.0746, 0.25], ["F", "8f", 0.1009, 0.1796, 0.5946], ["F", "8f", 0.1952, 0.4455, 0.9679]], "relaxed_in": "r²SCAN", "starting_structure": "a calculated one from the Alexandria database"}, "values": {"band_gap_eV": 4.85, "gap_type": "direct", "valence_top_at": "Γ", "conduction_bottom_at": "Γ", "least_direct_gap_eV": 4.85, "band_gap_with_spin_orbit_eV": 4.78}, "ground_state": {"method": "r²SCAN", "program": "dft", "energy_above_hull_meV_per_atom": 93, "band_gap_eV": 3.36, "magnetic_order": "none"}, "notes_on_the_results": {"notes": ["The valence bands are as high at the zone-boundary point k = (0, 1, 0), to within 0.01 eV.", "The gap with spin–orbit coupling is HSE06's, less the 0.07 eV that the coupling takes from the gap in r²SCAN on this structure."], "on_the_method": {"known_error": "In our tests on ten ionic halides to which it gave 4 to 6 eV, HSE06 was 1.1 to 2.6 eV narrower than the measured band gap."}}, "run_times": {"this_property": ["HSE06 single point with band energies (16 atoms, 18 k-points, bands at 5 k-points): 34 s on 16 vCPUs (Intel Xeon).", "r²SCAN+SOC single point with band energies (16 atoms, 30 k-points, with a search for the band edges over many further k-points): 36 s on 16 vCPUs (Intel Xeon).", "Together these used 19 vCPU-minutes.", "Of these, the runs added for a study of the band edges with spin–orbit coupling (methods run: r²SCAN+SOC) used 9.6 vCPU-minutes.", "A calculation may also rest on runs that weren't added for it."]}}